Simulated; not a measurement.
{"formula": "KInP2S7", "space_group": "C2", "property": "second-order optical susceptibility", "method": {"name": "r²SCAN perturbation theory to third order, for the electrons at low frequency with the ions held", "program": "The DFT code, with our own scripts for the figures over directions", "known_error": "In our tests on 17 crystals with gaps over 1.5 eV in r²SCAN, a main entry was typically 15% from the one measured with infrared light and at worst 3 times it, in NaNO₂, and small entries were far rougher."}, "notes": ["The response has local fields but no excitons, and keeps r²SCAN's own gap, which is about 2.5 eV on its k-mesh, though a mesh can miss the band edges.", "d is half of χ⁽²⁾, in Voigt's notation with x along a, y along b and z normal to both. Symmetry, and Kleinman's at low frequency, gives the entries that aren't listed, and all change sign in the inverted crystal.", "A powder's d is Kurtz and Perry's root mean square over orientations, which ignores phase matching. The largest d is a size, without its sign.", "The remaining notes are on the crystal's structure and ground state.", "The gap in r²SCAN is typically 20 to 30% too narrow, by our tests."], "caution": "Some of these results are doubtful; see the notes after them.", "structure": {"cell": {"a": 8.796, "b": 10.097, "c": 6.415, "beta": 98.08}, "sites": [["K", "2a", 0, 0, 0], ["In", "2b", 0, 0.5846, 0.5], ["P", "4c", 0.2003, 0.2471, 0.586], ["S", "2b", 0, 0.1257, 0.5], ["S", "4c", 0.1493, 0.4095, 0.748], ["S", "4c", 0.1726, 0.6248, 0.2072], ["S", "4c", 0.197, 0.772, 0.6721]], "relaxed_in": "r²SCAN", "starting_structure": "a measured one from the Crystallography Open Database"}, "values": {"powder_d_pm_per_V": 7.9, "largest_d_with_pump_and_harmonic_polarised_alike_pm_per_V": 13.3, "light_polarised_for_that_d": "at θ = 71° from z and φ = 49° from x", "d_pm_per_V": {"d22": -9.58, "d16": -6.17, "d14": -5.86, "d23": 1.51}, "refractive_indices_for_light_polarised": {"at θ = 3° from z and φ = 180° from x": 1.947, "along b": 2.171, "at θ = 87° from z and φ = 0° from x": 2.243}, "miller_ratio_pm_per_V": 0.182}, "ground_state": {"method": "r²SCAN", "program": "dft", "energy_above_hull_meV_per_atom": 0, "magnetic_order": "none"}, "notes_on_the_results": {"notes": ["Miller's ratio is the powder's d over the cube of the mean linear susceptibility. The run bounds its own numerical error at 0.09 pm/V in an entry of d.", "A polar vibration, at 18 cm⁻¹, is too near zero to tell whether the crystal would distort."]}, "run_times": {"this_property": ["r²SCAN DFPT Raman tensors and χ⁽²⁾ with their ground state (11 atoms, 4×4×4 k-mesh, 5×5×5 k-mesh for the density and further k-points of its own for the field's response): 80 s on 16 vCPUs (Intel Xeon)."]}}